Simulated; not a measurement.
{"formula": "Sc3Pd2Zn7", "space_group": "R-3m", "property": "electric field gradients and quadrupole couplings", "method": {"name": "r²SCAN", "program": "our DFT code", "known_error": "In our tests on 74 crystals, 83 quadrupole couplings of various elements lay typically 10% from the measured ones, and within 25% four times in five, though small ones can be far off."}, "notes": ["The gradients are for atoms at rest. Vzz is the tensor's principal value of largest size. A coupling is the size of eQVzz/h, for the isotope's tabulated quadrupole moment Q (Stone, IAEA, INDC(NDS)-0833, 2021). A site's number counts its element's sites in the structure's order.", "The gradient at Pd is what is left of large parts that cancel. In our repeats of gradients over 0.3 × 10²¹ V/m² that passed our other checks, our DFT code's and VASP's sizes differed by over a quarter at 3 of 36 sites of Pd and 12 of 55 of Pt."], "caution": "Some of these results are doubtful; see the notes after them.", "values": {"sites": {"Sc1": {"Vzz_1e21_V_per_m2": 3.79, "asymmetry": 0.0, "Vzz_axis": "along c", "isotope": "45Sc", "quadrupole_coupling_size_MHz": 20.1, "highest_NQR_line_MHz": 4.32}, "Sc2": {"Vzz_1e21_V_per_m2": 0.28, "asymmetry": 0.0, "Vzz_axis": "along c", "isotope": "45Sc", "quadrupole_coupling_size_MHz": 1.48, "highest_NQR_line_MHz": 0.318}, "Pd": {"Vzz_1e21_V_per_m2": -0.7, "asymmetry": 0.0, "isotope": "105Pd", "quadrupole_coupling_size_MHz": 11.1, "highest_NQR_line_MHz": 3.34}, "Zn1": {"Vzz_1e21_V_per_m2": 2.59, "asymmetry": 0.0, "isotope": "67Zn", "quadrupole_coupling_size_MHz": 7.64, "highest_NQR_line_MHz": 2.29}, "Zn2": {"Vzz_1e21_V_per_m2": -2.73, "asymmetry": 0.53, "isotope": "67Zn", "quadrupole_coupling_size_MHz": 8.07, "highest_NQR_line_MHz": 2.31}}}, "structure": {"cell": {"a": 5.16, "c": 25.393}, "sites": [["Sc", "3a", 0, 0, 0], ["Sc", "6c", 0, 0, 0.1453], ["Pd", "6c", 0, 0, 0.3344], ["Zn", "3b", 0, 0, 0.5], ["Zn", "18h", 0.1643, 0.8357, 0.2493]], "relaxed_in": "r²SCAN", "starting_structure": "a calculated one from the Alexandria database"}, "ground_state": {"method": "r²SCAN", "program": "our DFT code", "energy_above_hull_meV_per_atom": 54, "magnetic_order": "none"}, "notes_on_the_results": {"notes": ["At Sc2, a coarser mesh of k-points changes the gradient by 5%.", "At Pd, Zn1 and Zn2, a coarser mesh of k-points may change the gradient by up to a quarter, or by 0.04 × 10²¹ V/m² where it is small."]}, "run_times": {"this_property": ["Our DFT code, r²SCAN single point with electric field gradients (12 atoms, 1,323 k-points): 15 s on 16 vCPUs (AMD EPYC).", "Our DFT code, r²SCAN single point with electric field gradients (12 atoms, 500 k-points): 25 s on 4 vCPUs (AMD EPYC).", "Together these used 5.7 vCPU-minutes."]}}